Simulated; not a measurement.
{"fragment": "Sc(CH3C(O)CHC(CH2)O)", "formula": "ScC5H6O2", "face": "Al₃Sc(111)", "about": "Part of a network of reactions for the thermal atomic layer deposition of Al3Sc on itself. The slab was cut from the crystal at rev-vdW-DF2's lattice (a = 4.094 Å), and is 7.3 Å thick, with its lowest 50% of atoms held and Al and Sc outermost. In rev-vdW-DF2 it had the lowest surface energy of 9 endings of 5 low-index faces that aren't polar, each in its smallest cell, at chemical potentials midway between those of the film's equilibria with its two neighbouring solids. In rev-vdW-DF2's tests of this slab with Cl, CO and an adatom, a finer k-mesh than the energies' moved an energy of adsorption by up to 0.03 eV (2.3%), a wider cell (where the site was the same) by 0.04 eV (2.8%), and more held layers by 0.11 eV (7.6%), where the percentages are of those energies' mean size.", "method": "Plane-wave PAW DFT. rev-vdW-DF2 made the structures and vibrations, from starts that learned potentials proposed, and r²SCAN+rVV10, optB88-vdW and RPBE are single points on those structures. optB88-vdW is close kin to rev-vdW-DF2, so their agreement shows little, and RPBE has no dispersion, so it binds large fragments too weakly. A star marks what is adsorbed. Each fragment is alone in its cell on a clean face, where a film that grows is crowded and rough. Energies are electronic, with no zero-point energy unless they say so. The slab is Al48Sc16, with its lowest 32 atoms held, in a cell of 1.16 nm² by 27.5 Å, with a dipole correction. Its k-mesh is 2×2 shifted for structures and 3×3 shifted for energies, which are extrapolated from a Gaussian smearing of 0.2 eV. Each energy had a search for lower electronic states. rev-vdW-DF2's also tested for a magnet, and the other methods have spin only where it found one. Free molecules and solids were relaxed in rev-vdW-DF2 too, in cells and meshes of their own, and each method has one cutoff for them and the slab. Atoms count as bonded within 1.22 times the sum of their covalent radii plus 0.1 Å, and hollows of different stacking aren't told apart. Wavenumbers are with the slab held still, so by the reduced mass the stretch of a bond to one of its atoms is too low, by up to about half where that atom is much the lighter.", "search": "The learned potential PET-MAD relaxed 112 starts, which were made by docking it at random sites. It then tried 96 changes to the lowest. Another learned potential relaxed 144 more starts. DFT relaxed 5 of the proposed structures.", "known_errors": ["Against 9 binding energies of H, O and small molecules on Ru, Rh and Ir, derived from measurements, the mean absolute error was 0.33 eV (29% of the mean size) in rev-vdW-DF2, 0.49 (43%) in r²SCAN+rVV10, 0.33 (29%) in optB88-vdW and 0.29 (25%) in RPBE. In rev-vdW-DF2, all of them were too strong. RPBE's error is mostly that of NH₃ and two alkanes, which it binds too weakly or not at all. In rev-vdW-DF2, 7 differences between them of over 0.2 eV (0.61 on average) were 25% off, and 100% had the right sign. So rev-vdW-DF2 missed our pass mark (0.2 eV and 25%, with differences under 50% off and 85% right in sign). Trends between faces are barely tested. No measured case had a halogen, a precursor or a large ligand, or was on Mo or a compound.", "In all 26 whole reactions that were checked against tabulated enthalpies (of metal halides, carbonyls and RuO₄), all four methods put the way from the gaseous precursor to the film too far uphill, by a mean 1.6 to 1.9 eV a molecule (47% to 57% of the mean size). Their spread doesn't show this error, and how it's shared among the steps is unknown.", "A random 75 early fragments were searched again, about three times as hard and from another seed. In rev-vdW-DF2 that found a state over 0.1 eV lower (3% of a mean formation energy) in 6 of them, by at most 0.8 eV. The larger ones among them had had about 50 to 65 starts on PET-MAD, where later ones have 112."], "first_starts_that_became_something_else_on_PET-MAD": {"ScO(CH3C(O)CHCCH2)*": 3, "ScO(CH3CCHC(CH2)O)*": 1}, "formation_energy_eV": {"reaction": "Sc(solid) + 5 CH4(g) + 2 H2O(g) → Sc(CH3C(O)CHC(CH2)O)* + 9 H2(g)", "rev-vdW-DF2": 2.39, "r²SCAN+rVV10": 2.95, "optB88-vdW": 2.13, "RPBE": 4.33, "range": "2.20 eV, 75% of their mean size (0.82 eV without RPBE)", "signs": "agree"}, "in_rev-vdW-DF2": {"bonded": "Sc to 3 Al and 1 Sc; C to 1 Sc (×2); O to 1 Sc", "bonds_to_the_slab_Å": {"Sc1–Al(s)": [2.75, 2.87, 3.11], "Sc1–Sc(s)": [3.34], "C2–Sc(s)": [2.66], "C5–Sc(s)": [2.6], "O6–Sc(s)": [2.21]}, "own_bonds_Å": {"C2–C5": 1.41, "Sc1–O6": 2.04, "C5–O6": 1.36, "C5–C7": 1.43, "C7–C9": 1.38, "C9–C10": 1.5, "Sc1–O14": 1.97, "C9–O14": 1.32}, "bader_charge_e": 0.06, "bader_charges_e": {"Sc1": 1.54, "C2": -0.35, "C5": 0.5, "O6": -1.22, "C7": -0.05, "C9": 0.66, "C10": 0.02, "O14": -1.2}, "work_function_eV": {"clean": 4.43, "with_it": 3.61}, "d_band_centre_of_the_bonded_atoms_when_clean_eV": 1.95, "largest_move_of_a_slab_atom_Å": 0.39, "wavenumbers_cm-1": "52 54 74 84 116 132 157 192 209 227 269 299 325 391 460 525 547 620 645 697 772 814 897 943 995 1008 1014 1156 1279 1282 1350 1368 1413 1416 1448 1519 2928 2982 3006 3042 3091 3100", "poses_and_their_eV_above_it_on_the_structures_mesh": [["Sc to 3 Al and 1 Sc; C to 1 Sc (×2); O to 1 Sc", 0.0], ["Sc to 3 Al and 1 Sc; C to 1 Al and 1 Sc; C to 1 Sc; O to 1 Sc", 0.03], ["Sc to 3 Al and 1 Sc; C to 1 Sc (×2); O to 1 Sc", 0.04], ["Sc to 3 Al and 1 Sc; C to 1 Al and 1 Sc; C to 1 Sc; O to 1 Sc", 0.05]], "structure_Å": "Sc1 0.00 0.00 2.12; C2 -3.95 1.69 2.25; H3 -3.68 2.75 2.31; H4 -4.97 1.46 2.59; C5 -2.94 0.77 2.61; O6 -1.68 1.15 2.29; C7 -3.20 -0.52 3.17; H8 -4.23 -0.74 3.41; C9 -2.24 -1.46 3.50; C10 -2.61 -2.76 4.14; H11 -2.03 -2.90 5.07; H12 -2.32 -3.59 3.47; H13 -3.68 -2.83 4.36; O14 -0.96 -1.31 3.24; Sc(s) -2.29 1.48 0.19; Al(s) 0.65 1.59 -0.18; Al(s) 2.06 -1.00 0.03; Al(s) -0.90 -1.06 -0.24"}, "run_times": ["a search for a fragment's poses with the learned potential PET-MAD (78 atoms): 984 s on 16 vCPUs (Intel Xeon).", "relaxations with a learned potential, and not DFT (78 atoms): 48 s on one shared H100.", "rev-vdW-DF2 relaxation of a slab, 6 runs (64 to 78 atoms): 17 to 862 s each on 16 vCPUs (AMD EPYC, Intel Xeon).", "rev-vdW-DF2 single point on a slab, with a search for lower electronic states, 4 runs (64 to 78 atoms): 16 to 229 s each on 16 vCPUs (AMD EPYC).", "r²SCAN+rVV10 single point on a slab, with a search for lower electronic states, 2 runs (64 to 78 atoms): 87 to 121 s each on 16 vCPUs (AMD EPYC).", "optB88-vdW single point on a slab, with a search for lower electronic states, 2 runs (64 to 78 atoms): 23 to 39 s each on 16 vCPUs (AMD EPYC).", "RPBE single point on a slab, with a search for lower electronic states, 2 runs (64 to 78 atoms): 19 to 88 s each on 16 vCPUs (AMD EPYC, Intel Xeon).", "rev-vdW-DF2 force constants of an adsorbate by finite differences in the DFT code, 3 runs (78 atoms): 292 to 437 s each on 16 vCPUs (AMD EPYC, Intel Xeon)."]}